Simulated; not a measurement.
{"formula": "Rb2SnTe2Se", "space_group": "P-1", "property": "Bader charges", "method": {"name": "r²SCAN+rVV10, with Bader's analysis of the density", "program": "our DFT code", "known_error": "In our tests on over 100 crystals, our DFT code's and VASP's mean charges of an element differed by 0.01 e in the median, and by about 0.3 e at most, in perchlorates, where our DFT code's match a calculation with all the electrons."}, "notes": ["A Bader charge is not an oxidation state: in a salt it's usually smaller, and in an alloy it also counts how the atoms share the space.", "Our own script averages the atoms' charges, and gives any maximum of the density on a bond between two like atoms of a non-metal or metalloid to those atoms.", "The values leave out spin–orbit coupling.", "The remaining notes are on the crystal's structure and ground state.", "The gap in r²SCAN+rVV10 is typically 20 to 30% too narrow, by our tests.", "With spin–orbit coupling a gap in r²SCAN+rVV10 is usually too narrow, so it needn't be nearer the real one than the gap without."], "structure": {"cell": {"a": 7.408, "b": 8.198, "c": 9.248, "alpha": 75.58, "beta": 72.36, "gamma": 67.53}, "sites": [["Rb", "2i", 0.0967, 0.1849, 0.1359], ["Rb", "2i", 0.3529, 0.5486, 0.3248], ["Sn", "2i", 0.3663, 0.054, 0.6861], ["Te", "2i", 0.1465, 0.3927, 0.7271], ["Te", "2i", 0.3857, 0.7929, 0.9294], ["Se", "2i", 0.2763, 0.9514, 0.4768]], "relaxed_in": "r²SCAN+rVV10", "starting_structure": "a calculated one from the Open Quantum Materials Database"}, "values": {"mean_charges_e": {"Rb": 0.8, "Sn": 1.0, "Te": -0.86, "Se": -0.88}, "mean_basin_volumes_Å3": {"Rb": 30.8, "Sn": 24.0, "Te": 57.7, "Se": 43.0}}, "ground_state": {"method": "r²SCAN+rVV10", "program": "our DFT code", "energy_above_hull_meV_per_atom": 15, "magnetic_order": "none"}, "run_times": {"this_property": ["Our DFT code, r²SCAN+rVV10 single point with Bader charges (12 atoms, 80 k-points): 38 s on 16 vCPUs (Intel Xeon)."]}}